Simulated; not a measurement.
{"formula": "HfZrNi4Ga2", "space_group": "P-6m2", "property": "orbital make-up of the electronic states", "method": {"name": "r²SCAN, with Löwdin's projections of the states", "program": "our DFT code", "known_error": "In our tests on 61 crystals, our DFT code and VASP agreed within 0.05 eV on a centre and 1 point on a share nine times in ten, but another choice of orbitals often changes a share by 10 to 60% of itself, and typically moves a centre by 0.1 eV, or by 0.3 for an early metal's d and 0.7 for a metal's p."}, "notes": ["Our DFT code projects the states on free atoms' orbitals, made orthogonal by Löwdin's method, and our own script averages over energy, so counts and shares are approximate.", "A shell's centre is the mean energy of the middle 80% of its filled states, over all its element's atoms, and its marks are the means around their 10% and 90% points. Its count includes its share of the bonds, so a formally empty shell has one too.", "Energies are from the Fermi level, and states are counted down to −12 eV, or −17 for Hf 5d, Zr 4d, Ga 4s and Ga 4p. A shell may have gaps between its marks, so its centre is a mean and needn't be a level. Weight in a distant band can pull a mark far out, and the centre too.", "Densities of states are of both spins, and are converged to about 5%, except beside narrow peaks and in dips. Those at the Fermi level are averaged over about 0.1 eV, so beside a steep edge they take in its tail.", "The rest of the states lies in shells that aren't named, such as most elements' outer s, or in no orbital, as between the atoms. Most metals' empty p shells aren't projected on, so their neighbours' counts and shares take in part of that weight.", "These states are calculated without spin–orbit coupling, which would split Hf 5d."], "values": {"filled_shells": {"Hf 5d": {"electrons_per_atom": 3.0, "centre_eV": -2.59, "lower_mark_eV": -5.9, "upper_mark_eV": -0.4}, "Zr 4d": {"electrons_per_atom": 3.1, "centre_eV": -2.38, "lower_mark_eV": -5.4, "upper_mark_eV": -0.4}, "Ni 3d": {"electrons_per_atom": 8.8, "centre_eV": -2.09, "lower_mark_eV": -3.4, "upper_mark_eV": -1.0}, "Ga 4s": {"electrons_per_atom": 1.2, "centre_eV": -7.26, "lower_mark_eV": -8.9, "upper_mark_eV": -3.0}, "Ga 4p": {"electrons_per_atom": 2.6, "centre_eV": -3.16, "lower_mark_eV": -5.8, "upper_mark_eV": -0.4}}, "states_at_the_fermi_level_per_eV_per_atom": 0.6, "mean_states_per_eV_per_atom_in_ranges_from_the_fermi_level": {"−1.5 to 0 eV": 1.11, "−0.3 to 0 eV": 0.74, "0 to 0.3 eV": 0.39, "0 to 1.5 eV": 0.44}, "shares_at_the_fermi_level_percent": {"Ni 3d": 32, "Ga 4p": 23, "Zr 4d": 17, "Hf 5d": 15, "Ga 4s": 1, "the rest": 12}, "states_at_the_fermi_level_per_eV_per_atom_of_its_element": {"Hf 5d": 0.69, "Zr 4d": 0.79, "Ni 3d": 0.39, "Ga 4s": 0.022, "Ga 4p": 0.56}}, "structure": {"cell": {"a": 4.049, "c": 8.025}, "sites": [["Hf", "1a", 0, 0, 0], ["Zr", "1d", "1/3", "2/3", 0.5], ["Ni", "2g", 0, 0, 0.333], ["Ni", "2h", "1/3", "2/3", 0.1637], ["Ga", "2i", "2/3", "1/3", 0.2485]], "relaxed_in": "r²SCAN", "starting_structure": "a calculated one from the Open Quantum Materials Database"}, "ground_state": {"method": "r²SCAN", "program": "our DFT code", "energy_above_hull_meV_per_atom": 0, "magnetic_order": "none"}, "notes_on_the_results": {"notes": ["Within 1.5 eV of the Fermi level the density of states, per eV and atom and averaged over about 0.1 eV, is highest (2.53) at the lower end of that range. Within 1.5 eV of the Fermi level it is lowest (0.19) at the upper end of that range."]}, "run_times": {"this_property": ["Our DFT code, r²SCAN single point with density of states (8 atoms, 500 k-points, 2,888-point k-mesh for the density of states): 74 s on 4 vCPUs (AMD EPYC)."]}}